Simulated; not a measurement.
{"formula": "YWN3", "space_group": "C2/c", "property": "dielectric response", "method": {"name": "r²SCAN perturbation theory, at 0 K", "program": "dft", "known_error": "In our tests against measurements, in r²SCAN, electronic permittivities over 5, in transition metals' compounds, were typically 16% too high (12 crystals), and static ones under 20 in those compounds were 13% off (10, mostly measured at room temperature)."}, "notes": ["The indices and the reflectance, at normal incidence, hold well below the gap and above the vibrations, and the polarisability is by Clausius and Mossotti's relation. A single permittivity is a mean over directions, and the single index and the reflectance follow from the mean electronic permittivity. The principal indices are listed lowest first, and the birefringence is their spread.", "Tensors have x along a and y in the plane of a and b, and a Born tensor is that of the atom at its site's listed position, with a row for each direction of the field. An element's sites are numbered in the structure's order.", "The listed frequencies are harmonic, at Γ and transverse, with each degenerate set given once. Stability away from Γ wasn't calculated.", "The values leave out spin–orbit coupling.", "The remaining notes are on the crystal's structure and ground state.", "The gap in r²SCAN is typically 20 to 30% too narrow, by our tests."], "caution": "The crystal's structure or ground state is in some doubt; see the notes after the results.", "structure": {"cell": {"a": 10.995, "b": 9.486, "c": 6.237, "beta": 111.23}, "sites": [["Y", "4e", 0, 0.0893, 0.25], ["Y", "4e", 0, 0.7059, 0.25], ["W", "8f", 0.209, 0.4093, 0.2321], ["N", "8f", 0.1112, 0.1097, 0.6535], ["N", "8f", 0.1329, 0.2418, 0.154], ["N", "8f", 0.143, 0.501, 0.4436]], "relaxed_in": "r²SCAN", "starting_structure": "a calculated one from the Materials Project"}, "values": {"static_permittivity": 14.9, "electronic_permittivity": 6.47, "ionic_permittivity": 8.45, "refractive_index": 2.54, "principal_refractive_indices": [2.471, 2.521, 2.639], "birefringence": 0.168, "reflectance_below_the_gap": 0.19, "electronic_polarisability_Å3_per_formula_unit": 11.7, "static_permittivity_tensor": [[15.8, 0, 1.2], [0, 13.3, 0], [1.2, 0, 15.7]], "electronic_permittivity_tensor": [[6.36, 0, 0.06], [0, 6.1, 0], [0.06, 0, 6.96]], "born_charges_e": [{"site": "Y1", "mean": 4.59, "tensor": [[4.87, 0, 0.16], [0, 4.66, 0], [0.08, 0, 4.25]]}, {"site": "Y2", "mean": 3.73, "tensor": [[4.04, 0, 0.83], [0, 3.7, 0], [0.58, 0, 3.45]]}, {"site": "W", "mean": 4.61, "tensor": [[4.44, 0.35, -0.23], [-0.4, 3.63, 0.41], [-0.18, 0.63, 5.76]]}, {"site": "N1", "mean": -3.08, "tensor": [[-4.51, 0.36, -1.04], [0.53, -2.2, 0.3], [-1.14, -0.03, -2.53]]}, {"site": "N2", "mean": -2.68, "tensor": [[-2.39, -1.88, -0.42], [-1.45, -3.51, -0.48], [-0.3, -0.46, -2.14]]}, {"site": "N3", "mean": -3.01, "tensor": [[-1.99, 1.08, 1.2], [0.93, -2.1, -1.53], [1.29, -2.09, -4.95]]}], "infrared_active_frequencies_cm-1": [89, 122, 125, 164, 168, 186, 194, 211, 213, 232, 280, 283, 348, 373, 406, 409, 435, 442, 447, 467, 523, 751, 782, 793, 907, 990, 1046], "permittivity_that_each_adds": [0.5, 0.55, 0.11, 0.56, 0.04, 0.83, 0.11, 0.0, 0.55, 0.67, 0.39, 0.09, 0.23, 0.62, 0.11, 0.12, 0.21, 0.06, 0.2, 0.15, 0.01, 0.92, 0.92, 0.19, 0.27, 0.0, 0.0], "other_optical_frequencies_cm-1": [68, 78, 84, 109, 120, 140, 147, 169, 180, 187, 202, 227, 234, 276, 310, 330, 393, 399, 423, 424, 459, 474, 493, 542, 761, 787, 796, 873, 994, 1047], "highest_polar_longitudinal_frequency_cm-1": 1048}, "ground_state": {"method": "r²SCAN", "program": "dft", "energy_above_hull_meV_per_atom": 14, "magnetic_order": "none"}, "notes_on_the_results": {"notes": ["Of the 8.45 that the ions add to the mean permittivity, 0.92 comes from the vibration at 782 cm⁻¹ (kinetic energy 95% N), 0.92 from that at 751 cm⁻¹ (90% N) and 0.83 from that at 186 cm⁻¹ (81% Y). The lowest vibration that adds 0.1 or more is at 89 cm⁻¹ (59% Y, 24% W and 17% N), and adds 0.50. The polar vibrations' mean frequency, weighted by what each adds and taken over inverse squares, is 204 cm⁻¹.", "The lowest optical vibration's kinetic energy is 65% W and 26% Y, and the highest one's 100% N.", "The structure's symmetry forbids piezoelectricity.", "The remaining notes are on the crystal's structure and ground state.", "The crystal lies 14 meV per atom above another structure of this formula, one from our own calculations in space group Pnma."]}, "run_times": {"this_property": ["r²SCAN DFPT Γ-point phonons, permittivity and Born charges with their ground state (20 atoms, 48 k-points, 192-point k-mesh for the field's response in a reduced basis): 12 min on 16 vCPUs (AMD EPYC)."]}}